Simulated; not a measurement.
{"formula": "CaPd(BO3)2", "space_group": "R-3", "property": "Seebeck coefficient against doping and temperature", "of": {"carriers": "holes"}, "method": {"name": "Boltzmann equation at a constant relaxation time, on r²SCAN's bands with spin–orbit coupling", "program": "The DFT code and BoltzTraP2 26.3.1", "known_error": "In our only tests with gaps over 1 eV in r²SCAN, on three oxides and TiCoSb, whose gaps reach 2.2 eV, it fell short of all 14 measured coefficients, typically by a third."}, "notes": ["BoltzTraP2 interpolated the bands from 272 k-points that symmetry leaves distinct, and misses further points near the edges by about 1 meV.", "Each mass is that of one parabolic band with as many holes and the same conductivity or Seebeck coefficient.", "The values without an axis are for grains of all orientations side by side.", "While one sign of carrier conducts, the coefficient depends on how the relaxation time changes with energy, and not on its length. The second set of values has scattering in proportion to the density of states, which in doped crystals missed measurements by more, nearly always falling short, and sometimes had the wrong sign.", "Doping only moves the Fermi level in the static crystal's bands, which is crude at 10²¹ per cm³. Phonon drag and polarons are left out, and whether the crystal can be so doped or so heated isn't calculated.", "The remaining notes are on the crystal's structure and ground state.", "In our tests on compounds of Rh, Ir, Pd, Pt or Au with oxygen or a halogen, the gap in r²SCAN was typically 30 to 50% narrower than HSE06's, which may itself be too wide."], "caution": "Some of these results are doubtful; see the notes after them.", "values": {"net_doping_per_cm3": [1e+18, 1e+19, 1e+20, 1e+21], "seebeck_coefficient_microvolt_per_K": {"300 K": [757, 559, 362, 170], "600 K": [820, 621, 423, 226], "900 K": [857, 659, 460, 263]}, "seebeck_coefficient_with_scattering_by_density_of_states_microvolt_per_K": {"300 K": [706, 507, 312, 134], "600 K": [790, 592, 394, 201], "900 K": [835, 636, 438, 242]}, "seebeck_coefficient_by_axis_microvolt_per_K": {"a": {"300 K": [762, 564, 367, 177], "600 K": [829, 631, 433, 236], "900 K": [870, 671, 473, 276]}, "c": {"300 K": [749, 551, 353, 160], "600 K": [802, 604, 405, 206], "900 K": [830, 632, 433, 234]}}, "conductivity_over_relaxation_time_1e18_per_ohm_m_s": {"300 K": [0.011, 0.11, 1.1, 10], "600 K": [0.0086, 0.086, 0.86, 8.1], "900 K": [0.007, 0.07, 0.69, 6.7]}, "conductivity_over_relaxation_time_by_axis_1e18_per_ohm_m_s": {"a": {"300 K": [0.01, 0.1, 1.0, 9.7], "600 K": [0.0084, 0.084, 0.83, 8.0], "900 K": [0.0071, 0.071, 0.71, 6.9]}, "c": {"300 K": [0.013, 0.13, 1.3, 12], "600 K": [0.0091, 0.091, 0.9, 8.4], "900 K": [0.0067, 0.067, 0.66, 6.2]}}, "fermi_level_below_the_valence_band_top_eV": {"300 K": [-0.17, -0.11, -0.05, 0.03], "600 K": [-0.39, -0.27, -0.15, -0.02], "900 K": [-0.63, -0.45, -0.27, -0.08]}, "conductivity_mass_in_electron_masses": {"300 K": [2.5, 2.5, 2.5, 2.7], "600 K": [3.3, 3.3, 3.3, 3.5], "900 K": [4.0, 4.0, 4.1, 4.2]}, "seebeck_mass_in_electron_masses": {"300 K": [7.7, 7.7, 7.7, 7.4], "600 K": [6.3, 6.3, 6.2, 6.0], "900 K": [5.6, 5.6, 5.6, 5.4]}, "highest_power_factor_over_relaxation_time_1e10_W_per_m_K2_s": {"300 K": 30, "600 K": 41, "900 K": 46}, "doping_at_that_power_factor_per_cm3": {"300 K": 1e+21, "600 K": 1e+21, "900 K": 1e+21}, "seebeck_coefficient_at_that_power_factor_microvolt_per_K": {"300 K": 170, "600 K": 226, "900 K": 263}, "gap_of_these_bands_eV": 2.15}, "structure": {"cell": {"a": 4.777, "c": 16.016}, "sites": [["Ca", "3a", 0, 0, 0], ["Pd", "3b", 0, 0, 0.5], ["B", "6c", 0, 0, 0.2341], ["O", "18f", 0.0274, 0.2999, 0.2393]], "relaxed_in": "r²SCAN", "starting_structure": "a calculated one from the Open Quantum Materials Database"}, "ground_state": {"method": "r²SCAN", "program": "dft", "energy_above_hull_meV_per_atom": 20, "magnetic_order": "none"}, "notes_on_the_results": {"notes": ["The bands have a gap of 2.15 eV, against a gap of 2.14 eV without spin–orbit coupling.", "Within 0.3 eV of their top, the valence bands have maxima at a point near k = (0.48, −0.17, 0.74) (6 valleys) and at a point near k = (0.59, −0.3, 1.27) (6 valleys, 0.22 eV lower). Here k is in the reciprocal axes of the conventional cell. Valleys with a barrier of under 15 meV between them count as one.", "The highest power factor is sought among the dopings of 10¹⁷ to 10²¹ per cm³ that give the coefficient the carriers' own sign, and leave the Fermi level within 0.5 eV of the gap. At 300, 600 and 900 K it is still rising at one of those limits."]}, "run_times": {"this_property": ["r²SCAN+SOC single point with band energies, 2 runs (10 atoms, 98 k-points): 8 s (bands at 74 k-points) and 13 s (bands at 238 k-points) on 16 vCPUs.", "BoltzTraP2, band interpolation and Boltzmann transport (10 atoms, 8 bands, 272 irreducible k-points): 5 s on 4 vCPUs (AMD EPYC).", "BoltzTraP2, band interpolation and search for valleys (10 atoms, 8 bands, 272 irreducible k-points): 3 s on 4 vCPUs (AMD EPYC).", "Together these used 6.1 vCPU-minutes."]}}